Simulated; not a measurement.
{"formula": "C18H28CoN6O12", "space_group": "P-1", "property": "band gap", "method": {"name": "HSE06, without phonons or spin–orbit coupling", "program": "dft", "known_error": "In our tests on 44 magnetic insulators of 3d metals, HSE06 missed the measured gap, mostly an edge of absorption, by 0.7 eV on average, and was usually too wide."}, "notes": ["The least direct gap is taken within one spin.", "Excitations within a partly filled d shell can absorb light far below this gap.", "Coordinates of k are in the reciprocal axes of the conventional cell.", "The remaining notes are on the crystal's structure and ground state.", "r²SCAN+rVV10 can choose the wrong magnetic order, or give one to a crystal that really has none."], "caution": "The crystal's structure or ground state is in some doubt; see the notes after the results.", "structure": {"cell": {"a": 7.007, "b": 9.211, "c": 10.524, "alpha": 66.52, "beta": 85.45, "gamma": 67.75}, "sites": [["N", "2i", 0.0935, 0.739, 0.0578], ["N", "2i", 0.1768, 0.4622, 0.1254], ["N", "2i", 0.3465, 0.8835, 0.4177], ["H", "2i", 0.0286, 0.9475, 0.4023], ["H", "2i", 0.1126, 0.2803, 0.7219], ["H", "2i", 0.1038, 0.5364, 0.3765], ["H", "2i", 0.1037, 0.4898, 0.6841], ["H", "2i", 0.1689, 0.7543, 0.5447], ["H", "2i", 0.18, 0.7638, 0.3707], ["H", "2i", 0.184, 0.3372, 0.1893], ["H", "2i", 0.2983, 0.0699, 0.0694], ["H", "2i", 0.3328, 0.1994, 0.5578], ["H", "2i", 0.3992, 0.8838, 0.0753], ["H", "2i", 0.3795, 0.6129, 0.7744], ["H", "2i", 0.4258, 0.3369, 0.5916], ["H", "2i", 0.4435, 0.3278, 0.4247], ["H", "2i", 0.4755, 0.0629, 0.3353], ["Co", "1a", 0, 0, 0], ["C", "2i", 0.0132, 0.4096, 0.7099], ["C", "2i", 0.0846, 0.5981, 0.1591], ["C", "2i", 0.17, 0.8338, 0.4355], ["C", "2i", 0.1946, 0.691, 0.9564], ["C", "2i", 0.2328, 0.8222, 0.8328], ["C", "2i", 0.2483, 0.5171, 0.9969], ["C", "2i", 0.3281, 0.0445, 0.3469], ["C", "2i", 0.3575, 0.4043, 0.9266], ["C", "2i", 0.452, 0.2532, 0.5363], ["O", "2i", 0.1661, 0.9712, 0.8286], ["O", "2i", 0.1606, 0.1672, 0.2968], ["O", "2i", 0.2752, 0.9642, 0.0965], ["O", "2i", 0.3335, 0.7772, 0.7399], ["O", "2i", 0.3909, 0.2494, 0.9818], ["O", "2i", 0.4178, 0.4738, 0.805]], "relaxed_in": "r²SCAN+rVV10", "starting_structure": "a measured one from the Crystallography Open Database"}, "values": {"band_gap_eV": 3.77, "gap_type": "between opposite spins", "valence_top_at": "zone-boundary point k = (0, 0.5, 0)", "conduction_bottom_at": "zone-boundary point k = (0, 0, 0.5)", "least_direct_gap_eV": 3.86, "least_direct_gap_at": "zone-boundary point k = (0, 0, 0.5)"}, "ground_state": {"method": "r²SCAN+rVV10", "program": "dft", "energy_above_hull_meV_per_atom": 138, "band_gap_eV": 1.94, "magnetic_order": "ferromagnetic", "kind_of_order_is_decided_in_this_method": false}, "notes_on_the_results": {"notes": ["The valence top is in the minority spin, and the conduction bottom in the other.", "The remaining notes are on the crystal's structure and ground state.", "Its volume ends 5% smaller than in the measured structure from which it began. The calculation leaves out thermal and zero-point expansion.", "The magnetic order is undecided, since the lowest states are too close to rank with confidence. The spins lie 7.0 Å or more apart and hardly couple, so they would be paramagnetic at all but the lowest temperatures."]}, "run_times": {"this_property": ["HSE06 single point with band energies (65 atoms, 18 k-points, bands at 7 k-points, spin-polarised): 80 s on 32 vCPUs (Intel Xeon)."]}}